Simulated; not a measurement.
{"formula": "ZnTiN2", "space_group": "I-42d", "property": "dielectric response", "method": {"name": "r²SCAN perturbation theory, at 0 K", "program": "dft"}, "notes": ["The indices and the reflectance, at normal incidence, hold well below the gap and above the vibrations, and the polarisability is by Clausius and Mossotti's relation. A single permittivity is a mean over directions, and the single index and the reflectance follow from the mean electronic permittivity. The principal indices are listed lowest first, and the birefringence is their spread.", "Tensors have x along a and y in the plane of a and b, and a Born tensor is that of the atom at its site's listed position, with a row for each direction of the field.", "The listed frequencies are harmonic, at Γ and transverse, with each degenerate set given once. Stability away from Γ wasn't calculated.", "The static permittivity is for a cell that keeps its shape, so it leaves out any part from a piezoelectric strain.", "The remaining notes are on the crystal's structure and ground state.", "The gap in r²SCAN is typically 20 to 30% too narrow, by our tests."], "caution": "Some of these results are doubtful; see the notes after them.", "structure": {"cell": {"a": 4.576, "c": 9.133}, "sites": [["Zn", "4a", 0, 0, 0], ["Ti", "4b", 0, 0, 0.5], ["N", "8d", 0.2726, 0.25, 0.125]], "relaxed_in": "r²SCAN", "starting_structure": "a calculated one from the Alexandria database"}, "values": {"static_permittivity": 14.5, "electronic_permittivity": 7.4, "ionic_permittivity": 7.11, "refractive_index": 2.72, "principal_refractive_indices": [2.689, 2.689, 2.784], "birefringence": 0.094, "reflectance_below_the_gap": 0.214, "electronic_polarisability_Å3_per_formula_unit": 7.77, "static_permittivity_tensor": [[13.9, 0, 0], [0, 13.9, 0], [0, 0, 15.8]], "electronic_permittivity_tensor": [[7.23, 0, 0], [0, 7.23, 0], [0, 0, 7.75]], "born_charges_e": [{"site": "Zn", "mean": 2.05, "tensor": [[2.17, 0.11, 0], [-0.11, 2.17, 0], [0, 0, 1.81]]}, {"site": "Ti", "mean": 4.12, "tensor": [[3.78, -0.43, 0], [0.43, 3.78, 0], [0, 0, 4.79]]}, {"site": "N", "mean": -3.08, "tensor": [[-2.71, 0, 0], [0, -3.24, 1.4], [0, 1.49, -3.3]]}], "infrared_active_frequencies_cm-1": [158, 191, 224, 309, 438, 462, 562, 598, 608], "permittivity_that_each_adds": [0.02, 0.19, 0.8, 0.19, 0.34, 0.66, 0.0, 3.09, 1.83], "other_optical_frequencies_cm-1": [175, 382, 527, 614, 623, 771], "highest_polar_longitudinal_frequency_cm-1": 818}, "ground_state": {"method": "r²SCAN", "program": "dft", "energy_above_hull_meV_per_atom": 11, "magnetic_order": "none"}, "notes_on_the_results": {"notes": ["The k-mesh may be coarse for the vibrations. It wasn't refined further, since a small error in their forces would change the static permittivity by under 4%.", "Of the 7.11 that the ions add to the mean permittivity, 3.09 comes from the vibration at 598 cm⁻¹ (kinetic energy 72% N and 28% Ti), 1.83 from that at 608 cm⁻¹ (81% N and 19% Ti) and 0.80 from that at 224 cm⁻¹ (45% Zn, 42% Ti and 13% N). The lowest vibration that adds 0.1 or more is at 191 cm⁻¹ (50% Zn and 40% Ti), and adds 0.19. The polar vibrations' mean frequency, weighted by what each adds and taken over inverse squares, is 413 cm⁻¹.", "The lowest optical vibration's kinetic energy is 90% Zn, and the highest one's 100% N.", "The remaining notes are on the crystal's structure and ground state.", "The crystal lies 11 meV per atom above another structure of this formula, one from the Materials Project in space group Pna2_1."], "on_the_method": {"known_error": "In our tests against measurements, in r²SCAN, electronic permittivities over 5, in transition metals' compounds, were typically 16% too high (12 crystals), and static ones under 20 in those compounds were 13% off (10, mostly measured at room temperature)."}}, "run_times": {"this_property": ["r²SCAN DFPT Γ-point phonons, permittivity and Born charges with their ground state (8 atoms, 147 k-points, 147-point k-mesh for the density and further k-points of its own for the field's response): 14 s on 16 vCPUs (AMD EPYC)."]}}